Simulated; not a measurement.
{"formula": "Mg2GaVO6", "space_group": "R3", "property": "refractive index and optical absorption", "method": {"name": "r²SCAN by independent particles, moved to HSE06's gap, without excitons, local fields, phonons or spin–orbit coupling", "program": "dft", "known_error": "In our tests on 54 crystals with direct gaps over 1.2 eV, it missed the refractive index measured below the gap by 3% on average, while Abbe numbers were about a quarter too high, and absorption near the edge was often only half the measured."}, "notes": ["The onsets share the error of HSE06's gap. In our tests on 25 oxides of early transition metals to which it gave 2 to 4 eV, HSE06 missed the measured gap, mostly an edge of absorption, by 0.4 eV on average, and was usually too wide.", "Coordinates of k are in the reciprocal axes of the conventional cell.", "The remaining notes are on the crystal's structure and ground state.", "In our tests on thirteen oxides of pentavalent V, the gap in r²SCAN was from 13% narrower than the measured one to 30% wider, and more often wider."], "structure": {"cell": {"a": 5.047, "c": 13.56}, "sites": [["Mg", "3a", 0, 0, 0], ["Mg", "3a", 0, 0, 0.4943], ["Ga", "3a", 0, 0, 0.7234], ["V", "3a", 0, 0, 0.21], ["O", "9b", 0.0047, 0.3748, 0.9326], ["O", "9b", 0.0438, 0.682, 0.77]], "relaxed_in": "r²SCAN", "starting_structure": "a calculated one from the Alexandria database"}, "values": {"refractive_index_at_long_wavelengths": 2.15, "electronic_permittivity": 4.62, "refractive_index_at_589_nm": 2.25, "refractive_index_at_589_nm_by_polarisation": {"across c": 2.29, "along c": 2.15}, "birefringence_at_long_wavelengths": 0.122, "birefringence_at_589_nm": 0.143, "abbe_number": 16, "onset_of_direct_absorption_at_1_per_μm_eV": 3.67, "onset_above_band_gap_eV": 0.03, "onset_of_direct_absorption_at_10_per_μm_eV": 4.03, "direct_absorption_at_589_nm_per_μm": 0, "efficiency_of_an_ideal_solar_cell_0.5_μm_thick_by_direct_absorption_percent": 0.6}, "ground_state": {"method": "r²SCAN", "program": "dft", "energy_above_hull_meV_per_atom": 101, "magnetic_order": "none"}, "notes_on_the_results": {"notes": ["Every transition is moved up by 1.15 eV, which makes the least direct gap 3.66 eV, as in HSE06. The band gap in HSE06 is 3.64 eV, and without phonons nothing is absorbed between the two.", "The transition across r²SCAN's least direct gap, at a point near k = (0, 0, 1.35), is weak: its Kane energy 2|p|²/m is 0.63 eV, as a mean over polarisations (0.95 across c and 0.00 along c). That is summed over the 2 transitions within about 0.03 eV of the lowest. No transition at that point up to 3.0 eV higher has a mean Kane energy of 1 eV.", "Some polarisation reaches 1 per μm at 3.66 eV, and at 3.99 eV all of them do, a spread of 0.33 eV. By axis, it is first reached at 3.66 eV across c and 3.99 eV along c.", "Up to 11 eV, the mean ε₂, smoothed by 0.1 eV, has peaks of 6.8 at 4.7 eV and 6.1 at 7.3 eV."]}, "run_times": {"this_property": ["HSE06 single point with band energies (10 atoms, 98 k-points, bands at 5 k-points): 19 s on 16 vCPUs (AMD EPYC).", "r²SCAN single point with independent-particle optics (10 atoms, 196 k-points, 71 bands, k·p interpolation between the k-points): 46 s on 4 vCPUs (AMD EPYC).", "r²SCAN single point with independent-particle optics (10 atoms, 196 k-points, 1 k-point for the optics, 20 empty bands): 17 s on 4 vCPUs (AMD EPYC).", "Together these used 9.3 vCPU-minutes."]}}